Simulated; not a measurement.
{"formula": "Pb2CmSbO6", "space_group": "C2/c", "property": "relaxed structure and formation energy", "method": {"name": "r²SCAN", "program": "dft", "known_error": "On compounds of Pa to Cm in our tests, with or without rVV10, it missed over 50 measured formation enthalpies by 0.07 to 0.08 eV per atom and 147 volumes by 2.2% on average."}, "notes": ["DFT took every step of the relaxation. No distortion of lower symmetry was looked for, except any that an order of spins or orbitals brings, so the crystal may be unstable against one.", "The values with spin–orbit coupling rest on a further run, with no atom moved and the spins started along c. All the others leave it out. With Pa to Cm we haven't tested the coupling's effect on the formation energy against measurement, and it can differ much between functionals and between programs.", "The hull is built from a list of measured and predicted phases of these elements, in the same method. Most of those were relaxed by a learned potential and then loosely by DFT, which in a few left the potential's cell as it was.", "In our tests the cohesive energies of Th to Cm missed by up to 1 eV per atom.", "Without spin–orbit coupling, which lowers free atoms of Tl, Pb, Bi and Po, the cohesive energy is too high.", "The density takes Cm's mass number as 247.", "A label such as O1 counts that element's sites, in the structure's order.", "Nearly all the compounds of Cm from which the hull is built are copies of like elements' compounds, so a missing competing phase is likelier than usual.", "Curium has no stable isotope, so this crystal is radioactive.", "The gap in r²SCAN is typically 20 to 30% too narrow, by our tests.", "With spin–orbit coupling a gap in r²SCAN is usually too narrow, so it needn't be nearer the real one than the gap without.", "r²SCAN can choose the wrong magnetic order, or give one to a crystal that really has none."], "values": {"formation_energy_eV_per_atom": -1.965, "energy_above_hull_meV_per_atom": 26, "cohesive_energy_eV_per_atom": 4.87, "band_gap_eV": 2.9, "gap_is_direct": false, "least_direct_gap_eV": 2.94, "density_g_per_cm3": 9.71, "volume_Å3_per_atom": 15.03, "magnetic_order": "antiferromagnetic", "kind_of_order_is_decided_in_this_method": true, "net_moment_μB_per_formula_unit": 0.0, "formation_energy_with_spin_orbit_eV_per_atom": -1.894, "band_gap_with_spin_orbit_eV": 2.2, "dimensions_of_bonding": 3, "is_polar": false, "nearest_neighbours_Å": {"Sb–O": 2.0, "Cm–O": 2.3, "Pb–O": 2.44}, "neighbours": {"Pb": "6 O at 2.44 to 2.92 Å [3 more O at 3.26 to 3.35 Å]", "Cm": "6 O (2 at 2.30, 2 at 2.34 and 2 at 2.39 Å) [CmO₆ octahedron, angles 79 to 111°]", "Sb": "6 O (4 at 2.00 and 2 at 2.01 Å) [SbO₆ octahedron, angles 85 to 95°]", "O1": "1 Sb at 2.01 Å, 1 Cm at 2.34 Å and 2 Pb at 2.45 and 2.67 Å", "O2": "1 Sb at 2.00 Å, 1 Cm at 2.39 Å and 2 Pb at 2.44 and 2.89 Å", "O3": "1 Sb at 2.00 Å, 1 Cm at 2.30 Å and 2 Pb at 2.44 and 2.92 Å"}, "shortest_distances_of_other_pairs_Å": {"Pb–Sb": 3.4, "Pb–Cm": 3.51}, "lowest_mixture_of_other_formulas": [{"formula": "Pb14Sb10O39", "space_group": "Amm2", "share_of_atoms": 0.42, "formation_energy_eV_per_atom": -1.483, "structure_is_by_analogy": true}, {"formula": "Cm3SbO7", "space_group": "Cmcm", "share_of_atoms": 0.367, "formation_energy_eV_per_atom": -3.004, "structure_is_by_analogy": true}, {"formula": "PbO", "space_group": "P4/nmm", "share_of_atoms": 0.213, "formation_energy_eV_per_atom": -1.248, "structure_is_from": "the Materials Project"}], "energy_above_that_mixture_meV_per_atom": 26}, "structure": {"cell": {"a": 10.393, "b": 5.872, "c": 10.356, "beta": 107.94}, "sites": [["Pb", "8f", 0.1333, 0.2157, 0.6242], ["Cm", "4e", 0, 0.2537, 0.25], ["Sb", "4c", 0.25, 0.25, 0], ["O", "8f", 0.0988, 0.1933, 0.0784], ["O", "8f", 0.1543, 0.0478, 0.8448], ["O", "8f", 0.1643, 0.4751, 0.3945]], "relaxed_in": "r²SCAN", "before_relaxation": {"source": "a guess, made by putting other elements into another crystal's structure, with its cell estimated from like compounds, by learned potentials and a fit to DFT's volumes", "space_group": "C2/c", "cell": {"a": 10.482, "b": 5.818, "c": 10.326, "beta": 107.14}, "sites": [["Pb", "8f", 0.1342, 0.2141, 0.6238], ["Cm", "4e", 0, 0.2503, 0.25], ["Sb", "4c", 0.25, 0.25, 0], ["O", "8f", 0.0979, 0.1952, 0.0774], ["O", "8f", 0.1549, 0.0469, 0.8449], ["O", "8f", 0.1633, 0.4777, 0.3928]]}}, "notes_on_the_results": {"notes": ["The lowest orders that were compared lie within 1 meV per magnetic atom of each other, so in this method the crystal would order only below about 10 K, if at all, unless other pairs of spins couple more strongly.", "Through its 6 O, Pb shares edges with 2 Pb, 3 Cm and 2 Sb, and corners with 2 Pb (Pb–O–Pb 103°) and 2 Sb. Through its 6 O, Cm shares edges with 6 Pb, and corners with 6 Sb. Through its 6 O, Sb shares edges with 4 Pb, and corners with 4 Pb and 6 Cm.", "The formation energy is relative to fcc Pb, antiferromagnetic distorted double hcp Cm, rhombohedral Sb and O₂ molecules.", "Another structure of this formula, one built by analogy with a form of Pb₂TmSbO₆, in space group C2/m, lies 17 meV per atom above the crystal.", "The relaxed crystal is itself among the listed phases, one built by analogy with a form of Pb₂TmSbO₆.", "The band gap is indirect, from a point near k = (0.67, 0, −0.2) to the zone-boundary point k = (1, 0, 0). At their nearest, the two edges' k-points lie 0.28 Å⁻¹ apart. The least direct gap lies at the zone-boundary point k = (1, 0, 0). Here k is in the reciprocal axes of the conventional cell."]}, "run_times": {"relaxation_and_ground_state": ["r²SCAN single point, 6 runs (20 atoms, spin-polarised): from 67 s (24 k-points, light settings) to 90 s (32 k-points) on 4 vCPUs (Intel Xeon), summing to 8.3 min.", "r²SCAN single point, 10 runs (spin-polarised): from 21 s (40 atoms, 12 k-points, light settings) to 98 s (20 atoms, 147 k-points) on 16 vCPUs (Intel Xeon), summing to 6.4 min.", "r²SCAN relaxation (20 atoms, 32 k-points, spin-polarised, 7 steps): 1.9 min on 16 vCPUs (Intel Xeon).", "r²SCAN single point with band energies, 4 runs (20 atoms, spin-polarised): from 35 s (24 k-points, bands at 12 k-points) to 2.9 min (147 k-points, bands at 79 k-points) on 16 vCPUs (Intel Xeon), summing to 6.8 min.", "r²SCAN+SOC single point with band energies, 2 runs (20 atoms, 24 k-points): 3.6 min (bands at 12 k-points) and 40 min (with a search for the band edges over many further k-points) on 16 vCPUs (Intel Xeon).", "Together these used 16 vCPU-hours."]}}